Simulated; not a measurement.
{"formula": "ScNi6Al6", "space_group": "Immm", "property": "relaxed structure and formation energy", "method": {"name": "r²SCAN", "program": "dft", "known_error": "On alloys and other crystals with few anions or none in our tests, it missed measured formation enthalpies by 0.05 eV per atom and volumes by 1.5% on average. Its competing phases and elements may have used any of our builds. Put on one zero, their energies agreed within 0.13 meV per atom in nine of ten, but about one magnetic run in fifty ended in another state."}, "notes": ["A learned potential took the relaxation's first steps, and DFT finished it. No distortion of lower symmetry was looked for, except any that an order of spins or orbitals brings, so the crystal may be unstable against one.", "The hull is built from a list of measured and predicted phases of these elements, in the same method. Most of those were relaxed by a learned potential and then loosely by DFT, which in a few left the potential's cell as it was.", "In our tests the cohesive energies of 22 transition metals missed by 0.4 eV per atom on average, and a compound carries its elements' errors in proportion.", "The states at the Fermi level are averaged over about 0.1 eV.", "A label such as Ni1 counts that element's sites, in the structure's order.", "The formation energy is relative to hcp Sc (ferromagnetic in r²SCAN, unlike the real metal; the moments lower that metal by about 40 meV per Sc atom), ferromagnetic fcc Ni and fcc Al.", "Our list of phases has no other structure of this formula, so none was compared."], "caution": "Some of these results are doubtful; see the notes after them.", "structure": {"cell": {"a": 4.867, "b": 8.175, "c": 8.463}, "sites": [["Sc", "2a", 0, 0, 0], ["Ni", "4h", 0, 0.2659, 0.5], ["Ni", "8k", 0.25, 0.25, 0.25], ["Al", "4g", 0, 0.3366, 0], ["Al", "4i", 0, 0, 0.3446], ["Al", "4j", 0.5, 0, 0.1869]], "relaxed_in": "r²SCAN", "before_relaxation": {"source": "a calculated one from the Alexandria database", "space_group": "Immm", "cell": {"a": 4.923, "b": 8.226, "c": 8.554}, "sites": [["Sc", "2a", 0, 0, 0], ["Ni", "4h", 0, 0.2651, 0.5], ["Ni", "8k", 0.25, 0.25, 0.25], ["Al", "4g", 0, 0.3362, 0], ["Al", "4i", 0, 0, 0.344], ["Al", "4j", 0.5, 0, 0.1851]]}}, "values": {"formation_energy_eV_per_atom": -0.609, "energy_above_hull_meV_per_atom": 61, "cohesive_energy_eV_per_atom": 4.72, "band_gap_eV": 0.0, "states_at_fermi_level_per_eV_per_atom": 0.54, "unenhanced_sommerfeld_coefficient_mJ_per_K2_per_mol_of_atoms": 1.26, "density_g_per_cm3": 5.51, "volume_Å3_per_atom": 12.95, "magnetic_order": "ferromagnetic", "kind_of_order_is_decided_in_this_method": false, "net_moment_μB_per_formula_unit": 0.46, "dimensions_of_bonding": 3, "is_polar": false, "nearest_neighbours_Å": {"Ni–Ni": 2.43, "Ni–Al": 2.44, "Sc–Al": 2.75}, "neighbours": {"Sc": "8 Al (2 at 2.75, 4 at 2.90 and 2 at 2.92 Å) and 12 Ni (4 at 3.10 and 8 at 3.18 Å)", "Ni1": "4 Ni at 2.44 Å, 6 Al (2 at 2.48, 2 at 2.54 and 2 at 2.57 Å) and 2 Sc at 3.10 Å [distorted icosahedron]", "Ni2": "4 Ni (2 at 2.43 and 2 at 2.44 Å), 6 Al (2 at 2.44, 2 at 2.51 and 2 at 2.54 Å) and 2 Sc at 3.18 Å [icosahedron]", "Al1": "6 Ni (4 at 2.54 and 2 at 2.57 Å), 7 Al (1 at 2.67, 2 at 2.97 and 4 at 3.07 Å) and 1 Sc at 2.75 Å", "Al2": "6 Ni (4 at 2.51 and 2 at 2.54 Å), 7 Al (1 at 2.63, 2 at 2.78 and 4 at 3.07 Å) and 1 Sc at 2.92 Å", "Al3": "6 Ni (4 at 2.44 and 2 at 2.48 Å), 4 Al (2 at 2.78 and 2 at 2.97 Å) and 2 Sc at 2.90 Å"}, "lowest_mixture_of_other_formulas": [{"formula": "NiAl", "space_group": "Pm-3m", "share_of_atoms": 0.769, "formation_energy_eV_per_atom": -0.676, "structure_is_from": "the Materials Project"}, {"formula": "ScNiAl", "space_group": "Pnma", "share_of_atoms": 0.231, "formation_energy_eV_per_atom": -0.648, "structure_is_from": "our own calculations"}], "energy_above_that_mixture_meV_per_atom": 61}, "notes_on_the_results": {"notes": ["The relaxed crystal is itself among the listed phases, one built by analogy with a form of ScFe₆Al₆.", "The magnetic order is undecided, since the lowest states are too close to rank with confidence. DFT often gives a metal weak moments that the real one lacks, so this one's may not be real."]}, "run_times": {"relaxation_and_ground_state": ["The learned potential PET-OMat, first guess at the structure, which DFT may not use (13 atoms): 8 s on 4 vCPUs (AMD EPYC).", "r²SCAN single point, 5 runs (13 atoms): from 10 s (180 k-points, light settings) to 17 s (180 k-points, spin-polarised, light settings) on 4 vCPUs (AMD EPYC), summing to 72 s.", "r²SCAN single point, 6 runs: from 9 s (13 atoms, 540 k-points) to 25 s (13 atoms, 180 k-points, spin-polarised, light settings) on 16 vCPUs (AMD EPYC), summing to 1.8 min.", "r²SCAN relaxation (13 atoms, 256 k-points, spin-polarised, 5 steps): 18 s on 16 vCPUs (AMD EPYC).", "r²SCAN single point with band energies (13 atoms, 540 k-points, bands at 228 k-points, spin-polarised): 23 s on 16 vCPUs (AMD EPYC).", "Together these used 45 vCPU-minutes."]}}